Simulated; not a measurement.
{"formula": "PbYCuSe3", "space_group": "Cmcm", "property": "refractive index and optical absorption", "method": {"name": "r²SCAN with spin–orbit coupling, by independent particles, with the shift that would give HSE06's gap without the coupling, and without excitons, local fields or phonons", "program": "dft", "known_error": "In our tests it missed 15 measured gaps of compounds of Tl, Pb or Bi by 0.4 eV on average, mostly too low, and eight refractive indices were 4% too high."}, "notes": ["Each transition is smeared by 0.1 eV, which limits how well an onset is placed.", "The remaining notes are on the crystal's structure and ground state.", "r²SCAN puts Cu's and Ag's filled d levels too high, so such a compound's gap is typically 0.6 to 1.1 eV too narrow, and can close.", "With spin–orbit coupling a gap in r²SCAN is usually too narrow, so it needn't be nearer the real one than the gap without."], "caution": "Some of these results are doubtful; see the notes after them.", "structure": {"cell": {"a": 4.054, "b": 13.547, "c": 10.615}, "sites": [["Pb", "4c", 0, 0.2425, 0.25], ["Y", "4a", 0, 0, 0], ["Cu", "4c", 0, 0.5301, 0.25], ["Se", "4c", 0, 0.9211, 0.25], ["Se", "8f", 0, 0.3603, 0.5674]], "relaxed_in": "r²SCAN", "starting_structure": "a calculated one, made by putting other elements into a structure from the Materials Project or the Crystallography Open Database and relaxing it with the learned potential PET-OMat"}, "values": {"refractive_index_at_long_wavelengths": 3.14, "electronic_permittivity": 9.86, "refractive_index_at_589_nm": 4.0, "refractive_index_at_589_nm_by_polarisation": {"along a": 4.18, "along b": 4.03, "along c": 3.79}, "birefringence_at_long_wavelengths": 0.222, "birefringence_at_589_nm": 0.39, "abbe_number": null, "onset_of_direct_absorption_at_1_per_μm_eV": 1.95, "onset_above_band_gap_eV": 0.27, "onset_of_direct_absorption_at_10_per_μm_eV": 2.24, "direct_absorption_at_589_nm_per_μm": 4.2, "efficiency_of_an_ideal_solar_cell_0.5_μm_thick_by_direct_absorption_percent": 19.2}, "ground_state": {"method": "r²SCAN", "program": "dft", "energy_above_hull_meV_per_atom": 0, "magnetic_order": "none"}, "notes_on_the_results": {"notes": ["Every transition is moved up by 0.54 eV, which without the coupling would make the least direct gap 2.16 eV, as in HSE06. The coupling narrows r²SCAN's least direct gap by 0.20 eV, to 1.41 eV, which the shift makes 1.95 eV. It narrows r²SCAN's band gap by 0.35 eV, and the same change turns the 2.03 eV in HSE06 into 1.68 eV.", "Some polarisation reaches 1 per μm at 1.95 eV, and at 2.05 eV all of them do, a spread of 0.10 eV. By axis, it is first reached at 1.95 eV along a, 2.05 eV along b and 2.05 eV along c.", "Up to 9 eV, the mean ε₂, smoothed by 0.1 eV, has peaks of 9.9 at 2.8 eV and 14 at 4.2 eV.", "Light of 589 nm lies above the direct gap, so the index there is the real part of a complex one, which we haven't tested and which can change fast with the wavelength. The mean index rises by 0.3995 from 656 to 486 nm, for an Abbe number of 7.5, which doesn't count, since the crystal absorbs at or near those wavelengths.", "Sunlight (AM1.5G) offers 22.9 mA/cm² above the band gap of 1.68 eV, of which a film 500 nm thick on a mirror, with no reflection at its front, absorbs 15.2 by direct transitions. With only the radiative loss of a perfect absorber with that gap, a film's efficiency would be 19.2%.", "Without the coupling, by the same functional and shift, absorption would reach 1 per μm at 2.24 eV, which is 0.21 eV above its band gap of 2.03 eV; the spread between polarisations would be 0.29 eV; the index at 589 nm would be 3.49; a film's efficiency would be 15.9%."]}, "run_times": {"this_property": ["r²SCAN single point, 2 runs (12 atoms): 16 s (48 k-points) and 28 s (144 k-points) on 4 vCPUs (Intel Xeon).", "HSE06 single point with band energies (12 atoms, 81 k-points, bands at 9 k-points): 76 s on 16 vCPUs (Intel Xeon).", "r²SCAN+SOC single point with band energies (12 atoms, 48 k-points, with a search for the band edges over many further k-points): 17 s on 16 vCPUs (Intel Xeon).", "r²SCAN+SOC single point with independent-particle optics (12 atoms, 96 k-points, 2,592-point k-mesh for the optics, 312 bands): 11 min on 16 vCPUs (AMD EPYC).", "r²SCAN single point with independent-particle optics (12 atoms, 96 k-points, 2,592-point k-mesh for the optics, 156 bands): 54 s on 16 vCPUs (AMD EPYC).", "r²SCAN single point with independent-particle optics (12 atoms, 81 k-points, 156 bands, k·p interpolation between the k-points): 2.1 min on 4 vCPUs (Intel Xeon).", "Together these used 3.9 vCPU-hours."]}}